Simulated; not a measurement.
{"formula": "CuTiTe2", "space_group": "P2_1/m", "property": "orbital make-up of the electronic states", "method": {"name": "r²SCAN, with Löwdin's projections of the states", "program": "our DFT code", "known_error": "In our tests on 61 crystals, our DFT code and VASP agreed within 0.05 eV on a centre and 1 point on a share nine times in ten, but another choice of orbitals often changes a share by 10 to 60% of itself, and typically moves a centre by 0.1 eV, or by 0.3 for an early metal's d and 0.7 for a metal's p."}, "notes": ["Our DFT code projects the states on free atoms' orbitals, made orthogonal by Löwdin's method, and our own script averages over energy, so counts and shares are approximate.", "A shell's centre is the mean energy of the middle 80% of its filled states, over all its element's atoms, and its marks are the means around their 10% and 90% points. Its count includes its share of the bonds, so a formally empty shell has one too.", "Energies are from the Fermi level, and states are counted down to −12 eV, or −17 for Ti 3d, Te 5s and Te 5p. A shell may have gaps between its marks, so its centre is a mean and needn't be a level. Weight in a distant band can pull a mark far out, and the centre too.", "Densities of states are of both spins, and are converged to about 5%, except beside narrow peaks and in dips. Those at the Fermi level are averaged over about 0.1 eV, so beside a steep edge they take in its tail.", "The rest of the states lies in shells that aren't named, such as most elements' outer s, or in no orbital, as between the atoms. Most metals' empty p shells aren't projected on, so their neighbours' counts and shares take in part of that weight.", "These states are calculated without spin–orbit coupling, which would split Te 5p.", "The remaining notes are on the crystal's structure and ground state.", "r²SCAN can give a metal moments that are too large, or that the real one lacks, and can choose the wrong order."], "values": {"filled_shells": {"Cu 3d": {"electrons_per_atom": 9.8, "centre_eV": -3.0, "lower_mark_eV": -4.2, "upper_mark_eV": -1.7}, "Ti 3d": {"electrons_per_atom": 2.8, "centre_eV": -1.93, "lower_mark_eV": -5.3, "upper_mark_eV": -0.4}, "Te 5s": {"electrons_per_atom": 1.8, "centre_eV": -11.76, "lower_mark_eV": -12.6, "upper_mark_eV": -8.7}, "Te 5p": {"electrons_per_atom": 4.6, "centre_eV": -3.36, "lower_mark_eV": -5.5, "upper_mark_eV": -1.3}}, "states_at_the_fermi_level_per_eV_per_atom": 0.19, "mean_states_per_eV_per_atom_in_ranges_from_the_fermi_level": {"−1.5 to 0 eV": 0.49, "−0.3 to 0 eV": 0.24, "0 to 0.3 eV": 0.19, "0 to 1.5 eV": 0.64}, "shares_at_the_fermi_level_percent": {"Ti 3d": 66, "Te 5p": 22, "Cu 3d": 6, "Te 5s": 1, "the rest": 4}, "states_at_the_fermi_level_per_eV_per_atom_of_its_element": {"Cu 3d": 0.046, "Ti 3d": 0.5, "Te 5s": 0.004, "Te 5p": 0.085}}, "structure": {"cell": {"a": 6.938, "b": 3.992, "c": 7.186, "beta": 109.17}, "sites": [["Cu", "2e", 0.1016, 0.25, 0.0959], ["Ti", "2e", 0.305, 0.25, 0.5065], ["Te", "2e", 0.5005, 0.25, 0.2302], ["Te", "2e", 0.9943, 0.25, 0.7116]], "relaxed_in": "r²SCAN", "starting_structure": "a calculated one from the Alexandria database"}, "ground_state": {"method": "r²SCAN", "program": "our DFT code", "energy_above_hull_meV_per_atom": 25, "magnetic_order": "ferromagnetic"}, "notes_on_the_results": {"notes": ["Within 1.5 eV of the Fermi level the density of states, per eV and atom and averaged over about 0.1 eV, is highest (1.05) at the lower end of that range. Within 1.5 eV of the Fermi level it is lowest (0.19) at +0.05 eV."]}, "run_times": {"this_property": ["Our DFT code, r²SCAN single point with density of states (8 atoms, 324 k-points, 1,700-point k-mesh for the density of states, spin-polarised): 70 s on 16 vCPUs (AMD EPYC)."]}}